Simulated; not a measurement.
{"formula": "TiSbTe4", "space_group": "C2/m", "property": "one free layer's structure and bands, and the energy to peel it off the crystal", "method": {"name": "r²SCAN+rVV10", "program": "dft", "known_error": "In our tests its exfoliation energies lay within the wide scatter of measurements for three crystals and 35% under the one measurement for a fourth, and of gapless layers only graphene has been compared, whose work function it put 0.3 eV too low."}, "notes": ["Energies are for each Å² that the layer has in the crystal.", "The layer's values leave out spin–orbit coupling.", "The shortest contact between the crystal's layers is Te–Te.", "The layer was relaxed with about 14 Å of vacuum between its images, keeping its symmetry, and wasn't tested for distortions or unstable vibrations. Its cell is converged to about 0.3% by its stress, with any steps made between relaxations in fixed cells.", "The space group and the ground state are the bulk crystal's, as are the sizes of the errors in the later notes, though their warnings about the method hold for the layer too."], "structure": {"free_layer": {"layer_group_in_its_standard_setting": "p2/m11", "cell": {"a": 3.84, "b": 7.209, "gamma": 90.0}, "columns": ["element", "x", "y", "height_Å"], "atoms": [["Ti", 0.0, 0.0, 0.0], ["Sb", 0.5, 0.5, 0.0], ["Te", 0.0, 0.2989, -1.736], ["Te", 0.5, 0.8425, -1.675], ["Te", 0.5, 0.1575, 1.675], ["Te", 0.0, 0.7011, 1.736]], "relaxed_in": "r²SCAN+rVV10"}, "bulk_crystal": {"cell": {"a": 14.406, "b": 3.9, "c": 7.326, "beta": 118.63}, "sites": [["Ti", "2a", 0, 0, 0], ["Sb", "2d", 0, 0.5, 0.5], ["Te", "4i", 0.1356, 0, 0.8283], ["Te", "4i", 0.3713, 0, 0.7221]], "relaxed_in": "r²SCAN+rVV10", "starting_structure": "a calculated one from the Alexandria database"}}, "values": {"exfoliation_energy_meV_per_Å2": 20.1, "exfoliation_energy_meV_per_atom": 96, "layer_band_gap_eV": 0.0, "layer_states_at_fermi_level_per_eV_per_atom": 0.31, "layer_work_function_eV": 5.26, "layer_magnetic_order": "none", "layer_thickness_between_outermost_nuclei_Å": 3.47, "layer_strain_when_freed_percent": -1.6, "layer_spacing_in_the_crystal_Å": 6.32, "shortest_contact_between_layers_Å": 3.61}, "ground_state": {"method": "r²SCAN+rVV10", "program": "dft", "energy_above_hull_meV_per_atom": 50, "magnetic_order": "none"}, "run_times": {"this_property": ["r²SCAN+rVV10 single point, 12 runs (6 atoms): from 17 s (112 k-points, spin-polarised, cell with vacuum) to 30 s (1,232 k-points) on 16 vCPUs (AMD EPYC), summing to 4.6 min.", "r²SCAN+rVV10 single point, 2 runs (6 atoms, cell with vacuum): 22 s (112 k-points) and 22 s (120 k-points) on 4 vCPUs.", "r²SCAN+rVV10 relaxation in a fixed cell, 4 runs (6 atoms, 112 k-points, cell with vacuum): from 11 s (4 steps) to 14 s (5 steps) on 16 vCPUs (AMD EPYC), summing to 53 s.", "r²SCAN+rVV10 single point with band energies (6 atoms, 120 k-points, bands at 148 k-points, cell with vacuum): 14 s on 16 vCPUs (AMD EPYC).", "Together these used 95 vCPU-minutes."]}}